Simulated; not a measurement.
{"formula": "CoMn2TiO6", "space_group": "R3", "property": "band gap and magnetic moments under pressure", "method": {"name": "r²SCAN+U (U = 2.3 eV on Co, 1.7 eV on Mn and 1.4 eV on Ti), from cells of slightly less and more volume with the shape and atoms relaxed, at 0 K", "program": "dft", "known_error": "In our tests of r²SCAN on nine mostly stiff crystals without moments, the gap's dE/d ln V was on average 1.0 eV from the measured one and its dE/dP 7 meV per GPa, though a soft crystal's error per GPa can be many times that, and those tests say nothing of a magnet's slopes."}, "notes": ["The remaining notes are on the crystal's structure and ground state.", "In our tests on oxides, the gap in r²SCAN with a U missed measured ones by 0.5 eV on average, and was about as often too wide as too narrow.", "r²SCAN+U can choose the wrong magnetic order, or give one to a crystal that really has none."], "values": {"gap_slope_with_pressure_meV_per_GPa": -7.4, "gap_slope_with_log_volume_eV": 1.38, "least_direct_gap_slope_with_log_volume_eV": 1.83, "log_moment_slope_with_log_volume": 0.22, "hydrostatic_bulk_modulus_GPa": 185}, "structure": {"cell": {"a": 5.05, "c": 14.022}, "sites": [["Co", "3a", 0, 0, 0], ["Mn", "3a", 0, 0, 0.2069], ["Mn", "3a", 0, 0, 0.7183], ["Ti", "3a", 0, 0, 0.5129], ["O", "9b", 0.0223, 0.3775, 0.7852], ["O", "9b", 0.0382, 0.6936, 0.2741]], "relaxed_in": "r²SCAN+U (U = 2.3 eV on Co, 1.7 eV on Mn and 1.4 eV on Ti)", "starting_structure": "a calculated one from the Alexandria database"}, "ground_state": {"method": "r²SCAN+U", "program": "dft", "energy_above_hull_meV_per_atom": 38, "band_gap_eV": 0.91, "magnetic_order": "ferrimagnetic"}, "notes_on_the_results": {"notes": ["With 2% less and more volume (steps of 0.02 in ln V), and the shape and atoms relaxed, in the same magnetic order, the pressure changes by +3.88 and −3.53 GPa, which is a bulk modulus of 185 GPa. Each 1% of volume changes a by 0.27% and c by 0.45%.", "The r²SCAN+U gap changes by −27 meV when squeezed and by +28 meV when stretched, so dE/d ln V is 1.38 eV and dE/dP is −7.4 meV per GPa.", "The least direct gap changes by −36 meV when squeezed and by +37 meV when stretched, so its dE/d ln V is 1.83 eV and its dE/dP is −9.9 meV per GPa.", "The integral of the spin density's size, which is 1.12 μB per atom, changes by −0.44% when squeezed and by +0.44% when stretched, so d ln m/d ln V is 0.22. The net moment doesn't change."]}, "run_times": {"this_property": ["r²SCAN+U relaxation in a fixed cell, 5 runs (10 atoms, 432 k-points, spin-polarised): from 27 s (1 step) to 47 s (6 steps) on 16 vCPUs (Intel Xeon), summing to 2.9 min.", "r²SCAN+U single point with band energies, 3 runs (10 atoms, 432 k-points, spin-polarised): from 17 s to 26 s (both of those: bands at 39 k-points) on 16 vCPUs (Intel Xeon), summing to 63 s.", "Together these used 62 vCPU-minutes."]}}